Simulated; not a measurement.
{"formula": "V3SiB4", "space_group": "Pmmm", "property": "orbital make-up of the electronic states", "method": {"name": "r²SCAN, with Löwdin's projections of the states", "program": "our DFT code", "known_error": "In our tests on 61 crystals, our DFT code and VASP agreed within 0.05 eV on a centre and 1 point on a share nine times in ten, but another choice of orbitals often changes a share by 10 to 60% of itself, and typically moves a centre by 0.1 eV, or by 0.3 for an early metal's d and 0.7 for a metal's p."}, "notes": ["Our DFT code projects the states on free atoms' orbitals, made orthogonal by Löwdin's method, and our own script averages over energy, so counts and shares are approximate.", "A shell's centre is the mean energy of the middle 80% of its filled states, over all its element's atoms, and its marks are the means around their 10% and 90% points. Its count includes its share of the bonds, so a formally empty shell has one too.", "Energies are from the Fermi level, and states are counted down to −17 eV. A shell may have gaps between its marks, so its centre is a mean and needn't be a level. Weight in a distant band can pull a mark far out, and the centre too.", "Densities of states are of both spins, and are converged to about 5%, except beside narrow peaks and in dips. Those at the Fermi level are averaged over about 0.1 eV, so beside a steep edge they take in its tail.", "The rest of the states lies in shells that aren't named, such as most elements' outer s, or in no orbital, as between the atoms. Most metals' empty p shells aren't projected on, so their neighbours' counts and shares take in part of that weight."], "caution": "The crystal's structure or ground state is in some doubt; see the notes after the results.", "structure": {"cell": {"a": 2.967, "b": 3.051, "c": 7.805}, "sites": [["V", "1a", 0, 0, 0], ["V", "2s", 0.5, 0, 0.3154], ["Si", "1g", 0, 0.5, 0.5], ["B", "2r", 0, 0.5, 0.2267], ["B", "2t", 0.5, 0.5, 0.1114]], "relaxed_in": "r²SCAN", "starting_structure": "a calculated one from the Open Quantum Materials Database"}, "values": {"filled_shells": {"V 3d": {"electrons_per_atom": 4.0, "centre_eV": -2.65, "lower_mark_eV": -7.1, "upper_mark_eV": -0.3}, "Si 3p": {"electrons_per_atom": 2.7, "centre_eV": -5.06, "lower_mark_eV": -9.4, "upper_mark_eV": -1.9}, "B 2p": {"electrons_per_atom": 2.6, "centre_eV": -5.74, "lower_mark_eV": -10.5, "upper_mark_eV": -2.7}}, "states_at_the_fermi_level_per_eV_per_atom": 0.42, "mean_states_per_eV_per_atom_in_ranges_from_the_fermi_level": {"−1.5 to 0 eV": 0.43, "−0.3 to 0 eV": 0.51, "0 to 0.3 eV": 0.36, "0 to 1.5 eV": 0.42}, "shares_at_the_fermi_level_percent": {"V 3d": 84, "B 2p": 7, "Si 3p": 3, "the rest": 5}, "states_at_the_fermi_level_per_eV_per_atom_of_its_element": {"V 3d": 0.94, "Si 3p": 0.094, "B 2p": 0.062}}, "ground_state": {"method": "r²SCAN", "program": "our DFT code", "energy_above_hull_meV_per_atom": 90, "magnetic_order": "antiferromagnetic", "kind_of_order_is_decided_in_this_method": false}, "notes_on_the_results": {"notes": ["Within 1.5 eV of the Fermi level the density of states, per eV and atom and averaged over about 0.1 eV, is highest (0.84) at −0.45 eV. It stays above half of that from −0.78 to −0.03 eV. Within 1.5 eV of the Fermi level it is lowest (0.19) at −1.20 eV.", "The remaining notes are on the crystal's structure and ground state.", "The magnetic order is undecided, since the lowest states are too close to rank with confidence. Only some starts reach its moments, and DFT often gives such a metal moments that the real one lacks, so this one's may not be real."]}, "run_times": {"this_property": ["Our DFT code, r²SCAN single point with density of states (16 atoms, 320 k-points, 2,304-point k-mesh for the density of states, spin-polarised): 24 s on 16 vCPUs (AMD EPYC)."]}}